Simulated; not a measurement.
{"formula": "RuSbTe", "space_group": "P2_1/c", "property": "point defect", "of": {"defect": "Te vacancy"}, "method": {"name": "r²SCAN supercell at one k-point, searched from several starting structures in PBEsol, corrected for its size, and set against HSE06's band edges", "program": "VASP 6.6.1, with our DFT code for the band edges and the permittivity, and pydefect 0.10.1 for the correction", "known_error": "Seven anion vacancies' levels were 0.6 eV from measured ones on average; formation energies were 0.5 eV off for Schottky and Frenkel pairs, nearly all in halides, and a like calculation of neutral oxygen vacancies was 0.8 eV off."}, "notes": ["Charges from +2 to −2 were calculated, in a supercell of 48 atoms whose images lie 9.8 Å apart. There, at one mean-value k-point, away from Γ, VASP relaxed twelve defect structures with PBEsol, and then, with r²SCAN, the best at each charge that the defect held. A relaxation stops, often at its first step in the second functional, once it is predicted to gain under 4 meV more in the first or 8 meV in the second, and that gain is counted. One that runs out of steps may have up to 50 meV left. The size correction (after Kumagai and Oba) uses a static permittivity of 30 to 31 by axis."], "caution": "Some of these results are doubtful; see the notes after them.", "structure": {"cell": {"a": 6.648, "b": 6.565, "c": 6.712, "beta": 113.97}, "sites": [["Ru", "4e", 0.2233, 0.0003, 0.2062], ["Sb", "4e", 0.3591, 0.1396, 0.618], ["Te", "4e", 0.1538, 0.635, 0.3201]], "relaxed_in": "r²SCAN", "starting_structure": "a calculated one from the Materials Project"}, "values": {"host_band_gap_eV": 1.07, "stable_charges": [2, 1, 0, -2], "further_charges_may_be_stable": true, "transition_levels": [{"charges": "+2/+1", "above_valence_band_eV": 0.03, "below_conduction_band_eV": 1.04}, {"charges": "+1/0", "above_valence_band_eV": 0.35, "below_conduction_band_eV": 0.72}, {"charges": "0/-2", "above_valence_band_eV": 0.69, "below_conduction_band_eV": 0.38}], "formation_energy_with_fermi_level_at_valence_band_top_eV": {"+2": 2.74, "+1": 2.77, "0": 3.12, "-2": 4.5}, "formation_energy_with_fermi_level_in_mid_gap_eV": 3.12, "growth_for_these_energies": {"favours_the_defect": "most", "chemical_potentials_from_elements_at_0_K_eV": {"Te": -0.65}, "in_equilibrium_with": ["elemental Ru", "solid RuSb₂ from the Materials Project"]}, "opposite_growth": {"chemical_potentials_from_elements_at_0_K_eV": {"Te": -0.27}, "in_equilibrium_with": ["solid RuTe₂ from the Materials Project", "solid RuSb₂Te from our own calculations"], "adds_to_formation_energy_eV": 0.39}, "unpaired_electrons": {"+2": 0, "+1": 1, "0": 0, "-2": 0}, "capture_of_a_carrier": {"charge_before": 1, "captures": "electron", "zero_phonon_line_eV": 0.72, "relaxation_energy_eV": 0.1, "mean_phonon_energy_meV": null, "huang_rhys_factor": null, "classical_barrier_to_nonradiative_capture_eV": null, "emission_peak_if_radiative_eV": 0.62, "emission_width_at_300_K_eV": 0.17}}, "ground_state": {"method": "r²SCAN", "program": "our DFT code", "energy_above_hull_meV_per_atom": 18, "magnetic_order": "none"}, "notes_on_the_results": {"notes": ["Aligned by the mean electrostatic potential, HSE06's valence-band top lies 0.30 eV below r²SCAN's, and its conduction-band bottom 0.07 eV above r²SCAN's, whose gap is 0.69 eV with the supercell's settings. These values leave out spin–orbit coupling, which hardly changes the ground state's gap. Unless it is said below, a deep level stays put while those edges move, so its depth changes by that edge's shift.", "The level (0/−2) is where those two charges cross, but the charge −1 may be stable between them, since its hole might trap itself in so polar a crystal, and no distortion that would trap it was calculated. The charge of 0 may not be stable at all, since the state at a charge of −1 may lie lower.", "At a charge of 0, its 3 nearest Ru (at first 2.60 Å away) move about 0.2 Å outwards, and its nearest Sb (at first 2.91 Å away) moves about 0.15 Å outwards. At a charge of +1, with one unpaired electron and 77% of the atoms' spin on two Ru, its 3 nearest Ru (at first 2.60 Å away) move about 0.15 Å outwards, and its nearest Sb (at first 2.91 Å away) moves about 0.15 Å outwards. At a charge of +2, its 3 nearest Ru (at first 2.60 Å away) move about 0.05 Å outwards, and its nearest Sb (at first 2.91 Å away) moves about 0.2 Å outwards. At a charge of −2, its 3 nearest Ru (at first 2.60 Å away) move about 0.15 Å outwards, and its nearest Sb (at first 2.91 Å away) moves about 0.4 Å inwards.", "At a charge of +1 the defect can capture an electron from the conduction-band bottom, which frees 0.72 eV. The atoms then move, by 1.5 amu^½ Å in mass-weighted distance, and give 0.10 eV to phonons, so the emission peaks at 0.62 eV. Of that relaxation, 0.02 eV is the correction for the cell's size, mostly for the ions' polarisation beyond it. The motion and its forces are only those within the cell. They relax too little within the cell for the phonons' energy to be told from noise, but by a classical estimate the band is 0.17 eV wide at half its height at 300 K. As it came, that energy is 22 meV, for a Huang–Rhys factor of 4.3, which is only for information. The two states' parabolas cross 1.0 eV up, which is the classical barrier to capture without light. Any error in HSE06's gap passes into these energies. With so little relaxation the barrier can't be told from noise either. In our tests in GaN, this method's emission peaks were 0.15 to 0.9 eV too low.", "That near the valence-band top, and at so high a charge, (+2/+1) may not lie in the gap at all, given the error of the correction for the cell's size.", "These further numbers aren't settled. A state at a charge of −1 isn't counted, since a carrier might trap itself more deeply. If it is counted, then by r²SCAN's own states, at +2, +1, 0, −1 and −2, the metastable (−1/−2) lies 0.38 eV below the conduction-band bottom.", "The level (+2/+1) lies inside r²SCAN's own valence band, and would leave the gap if it moved with that edge to HSE06's.", "The remaining notes are on the crystal's structure and ground state.", "The crystal lies 18 meV per atom above another structure of this formula, one from our own calculations in space group P2_1/c too but with its atoms arranged differently.", "Without spin–orbit coupling, a narrow gap in r²SCAN of a compound of Sb, Te, Hg or Tl can be too wide as well as too narrow."]}, "run_times": {"this_property": ["Our DFT code, r²SCAN single point (12 atoms, 32 k-points): 10 s on 4 vCPUs (AMD EPYC).", "Our DFT code, HSE06 single point with band energies (12 atoms, 64 k-points, bands at 4 k-points): 3.8 min on 16 vCPUs (AMD EPYC).", "Our DFT code, HSE06 single point (12 atoms, 64 k-points): 2.6 min on 16 vCPUs (AMD EPYC).", "Our DFT code, r²SCAN single point with band energies (12 atoms, 72 k-points, bands at 4 k-points): 14 s on 4 vCPUs (AMD EPYC).", "Our DFT code, r²SCAN DFPT Γ-point phonons, permittivity and Born charges with their ground state (12 atoms, 96 k-points, further k-points of its own for the field's response): 2.8 min on 16 vCPUs (AMD EPYC).", "pydefect, finite-size charge corrections, 15 runs: 2 to 3 s each on 4 vCPUs, summing to 35 s.", "Its runs, timed or not, include those on the perfect crystal, and any on an element, but not those behind its hull of competing phases."]}}